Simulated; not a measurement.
{"step": "cyclo[CH(O)CHCH2CH2CHCH]* + O* → cyclo[CH(O)CHCHCH2CHCH]* + OH*", "face": "Ir(100)", "about": "Part of a network of reactions for the thermal atomic layer deposition of Ir on itself. The slab was cut from the crystal at rev-vdW-DF2's lattice (a = 3.859 Å), and is 7.7 Å thick, with its lowest 60% of atoms held. In rev-vdW-DF2 its surface energy is 22% above that of the lowest face that was tried, (111). In rev-vdW-DF2's tests of this slab with Cl, CO and an adatom, a finer k-mesh than the energies' moved an energy of adsorption by up to 0.009 eV (0.5%), a wider cell (where the site was the same) by 0.02 eV (0.9%), and more held layers by 0.06 eV (3.3%), where the percentages are of those energies' mean size. This face is as it was cut. A real clean Ir(100) takes on a denser, nearly hexagonal top layer, which many adsorbates undo, and which wasn't calculated.", "method": "Plane-wave PAW DFT in our DFT code. rev-vdW-DF2 made the structures and vibrations, from starts that learned potentials proposed, and r²SCAN+rVV10, optB88-vdW and RPBE are single points on those structures. optB88-vdW is close kin to rev-vdW-DF2, so their agreement shows little, and RPBE has no dispersion, so it binds large fragments too weakly. A star marks what is adsorbed. Each fragment is alone in its cell on a clean face, where a film that grows is crowded and rough. Energies are electronic, with no zero-point energy unless they say so. The slab is Ir80, with its lowest 48 atoms held, in a cell of 1.19 nm² by 25 Å, with a dipole correction. Its k-mesh is 2×2 shifted for structures and 3×3 shifted for energies, which are extrapolated from a Gaussian smearing of 0.2 eV. Each energy had a search for lower electronic states. rev-vdW-DF2's also tested for a magnet, and the other methods have spin only where it found one. Wavenumbers are with the slab held still, so by the reduced mass the stretch of a bond to one of its atoms is too low, by up to about half where that atom is much the lighter. Reactants and products are each at their lowest found, and apart, from runs that aren't among those timed here. Atoms count as bonded within 1.22 times the sum of their covalent radii plus 0.1 Å, and hollows of different stacking aren't told apart.", "search": "The learned potential PET-MAD began 36 scans and 80 guesses with the bonds half made, and refined the lowest, which it also tried at 24 other places. Another learned potential climbed from 32 copies of the lowest tops. DFT tried 4 of the lowest paths, and a lower one may exist. Moves between sites and conformers are taken to be faster than the step. One calculator jumped between all these structures, which is the likely cause of any warning on its trajectory's energy.", "known_errors": ["Against 15 barriers of small molecules on Ru, Rh, Ir and NiAl, derived from measurements (three are those of functionals that match molecular beams, one of them RPBE), the mean absolute error was 0.41 eV (46% of the mean size) in rev-vdW-DF2, 0.50 (55%) in r²SCAN+rVV10, 0.35 (39%) in optB88-vdW and 0.16 (18%) in RPBE. On average rev-vdW-DF2 put the 7 from the gas 0.56 eV (77%) too low, the 5 splittings on the surface 0.29 eV (31%) too low and the 3 recombinations 0.28 eV (22%) too high. In rev-vdW-DF2, 29 differences between them of over 0.2 eV (0.87 on average) were 58% off, and 86% had the right sign. So rev-vdW-DF2 missed our pass mark (0.2 eV and 25%, with differences under 50% off and 85% right in sign). RPBE met it. Trends between faces are barely tested. No measured case had a halogen, a precursor or a large ligand, or was on Mo or a silicide.", "A random 162 steps were searched again on PET-MAD alone, about three times as hard and from another seed. In rev-vdW-DF2 its top was over 0.1 eV lower (about 14% of a typical barrier) in 24, and that much higher in 11. Only 10 of the lower ones were converged saddles that lead to the products, and those were at most 0.5 eV lower.", "As a test of the program alone, VASP made r²SCAN+rVV10 single points on the same structures for 1099 steps of smaller fragments without spin. Its barriers differed from our DFT code's by a mean 0.004 eV (0.6% of their mean size), and by at most 0.03."], "outcome": "The top is a saddle that was converged on DFT's forces, with a negative curvature along its mode. DFT relaxations from its two sides gave the structures before and after it. Those could stop at 0.05 eV/Å, so either may be a shelf and no true minimum.", "top_above_the_reactants_eV": {"rev-vdW-DF2": 1.11, "r²SCAN+rVV10": 1.24, "optB88-vdW": 1.18, "RPBE": 1.16, "range": "0.13 eV, 11% of their mean size (0.13 eV without RPBE)"}, "reaction_energy_eV": {"rev-vdW-DF2": -0.58, "r²SCAN+rVV10": -0.7, "optB88-vdW": -0.52, "RPBE": -0.49, "range": "0.21 eV, 37% of their mean size (0.18 eV without RPBE)", "signs": "agree"}, "rates": {"about": "By transition-state theory, at kT/h over the highest in free energy of the top and the two sides, with no tunnelling, diffusion or count of equivalent paths. Where two fragments meet, a constant is per site, and is to be multiplied by both coverages. The adsorbate's atoms vibrate harmonically on a rigid slab, with imaginary modes and those under 50 cm⁻¹ raised to that, which understates the entropy of what is loosely bound.", "°C": [200, 300, 400], "forward": {"rev-vdW-DF2_zero_point_change_to_the_top_eV": -0.19, "rev-vdW-DF2_prefactor_over_the_top_at_300_°C_per_s": "3.4e+12", "log10_rate_constant_per_s": {"rev-vdW-DF2": [2.7, 4.5, 5.7], "r²SCAN+rVV10": [1.3, 3.3, 4.7], "optB88-vdW": [2.0, 3.9, 5.2], "RPBE": [2.2, 4.0, 5.3], "range": [1.4, 1.2, 1.0], "range_without_RPBE": [1.4, 1.2, 1.0]}}, "backward": {"rev-vdW-DF2_zero_point_change_to_the_top_eV": -0.2, "rev-vdW-DF2_prefactor_over_the_top_at_300_°C_per_s": "5.2e+12", "log10_rate_constant_per_s": {"rev-vdW-DF2": [-3.1, -0.3, 1.6], "r²SCAN+rVV10": [-5.8, -2.5, -0.2], "optB88-vdW": [-3.2, -0.4, 1.6], "RPBE": [-2.7, 0.0, 1.9], "range": [3.1, 2.5, 2.1], "range_without_RPBE": [2.7, 2.2, 1.8]}}}, "in_rev-vdW-DF2": {"apart": {"cyclo[CH(O)CHCH2CH2CHCH]*": "O to 2 Ir; C to 1 Ir (×3)", "O*": "O to 2 Ir", "OH*": "O to 2 Ir", "cyclo[CH(O)CHCHCH2CHCH]*": "O to 2 Ir; C to 1 Ir (×4)"}, "along_the_path": {"before": {"eV_against_the_top_on_the_structures_mesh": -0.69, "parting_C11–H12_Å": 1.09, "forming_H12–O16_Å": 2.13, "bonded": "O to 1 Ir; C to 1 Ir (×3); O to 2 Ir"}, "top": {"eV_against_the_top_on_the_structures_mesh": 0.0, "parting_C11–H12_Å": 1.38, "forming_H12–O16_Å": 1.17, "bonded": "O to 1 Ir; C to 1 Ir (×3); O to 2 Ir"}, "after": {"eV_against_the_top_on_the_structures_mesh": -0.69, "parting_C11–H12_Å": 2.18, "forming_H12–O16_Å": 0.98, "bonded": "O to 1 Ir; C to 1 Ir (×4); O to 2 Ir"}}, "at_the_top": {"bonds_to_the_slab_Å": {"O1–Ir(s)": [1.95], "C4–Ir(s)": [2.16], "C6–Ir(s)": [2.15], "C14–Ir(s)": [2.21], "O16–Ir(s)": [2.02, 2.02]}, "own_bonds_Å": {"O1–C2": 1.4, "C2–C4": 1.54, "C4–C6": 1.5, "C6–C8": 1.52, "C8–C11": 1.51, "C11–H12": 1.38, "C2–C14": 1.55, "C11–C14": 1.45, "H12–O16": 1.17}, "bader_charge_e": -1.04, "bader_charges_e": {"O1": -0.92, "C2": 0.54, "C4": -0.12, "C6": -0.1, "C8": 0.04, "C11": -0.13, "C14": -0.11, "O16": -0.85}, "work_function_eV": {"clean": 5.81, "with_it": 4.94}, "d_band_centre_of_the_bonded_atoms_when_clean_eV": -2.02, "largest_move_of_a_slab_atom_Å": 0.11, "wavenumbers_cm-1": "1223i 116 137 153 229 278 346 366 385 403 425 464 492 515 522 597 644 728 788 820 850 896 932 954 965 996 1035 1036 1067 1093 1141 1155 1201 1216 1230 1245 1257 1278 1315 1347 1405 2797 2819 2895 2914 2942 2954 2974", "structure_Å": "O1 0.00 0.00 2.00; C2 -0.84 1.01 2.49; H3 -0.84 0.87 3.60; C4 -2.31 0.88 2.04; H5 -2.83 0.08 2.61; C6 -3.01 2.21 2.10; H7 -4.09 2.09 2.24; C8 -2.45 3.21 3.10; H9 -2.59 2.78 4.11; H10 -3.03 4.14 3.08; C11 -0.98 3.47 2.88; H12 -1.09 4.58 2.08; H13 -0.46 4.05 3.66; C14 -0.22 2.40 2.26; H15 0.84 2.38 2.55; O16 -1.24 5.59 1.49; Ir(s) 0.13 0.02 0.05; Ir(s) -2.63 0.09 0.05; Ir(s) -2.69 2.77 0.04; Ir(s) 0.09 2.77 0.10; Ir(s) -2.70 5.53 0.09; Ir(s) 0.19 5.53 0.06"}}, "run_times": ["a search for a fragment's poses with the learned potential PET-MAD (95 atoms): 535 s on 16 vCPUs (AMD EPYC).", "a search for a step's saddles with the learned potential PET-MAD (96 atoms): 3,672 s on 16 vCPUs (AMD EPYC).", "rev-vdW-DF2 search for a saddle and its ends in our DFT code, with the learned potential PET-MAD choosing the steps, 2 runs (96 atoms): 547 to 1,718 s each on 16 vCPUs (AMD EPYC, Intel Xeon).", "rev-vdW-DF2 relaxation of a slab in our DFT code (80 atoms): 58 s on 16 vCPUs (Intel Xeon).", "rev-vdW-DF2 single point on a slab in our DFT code, with a search for lower electronic states, 3 runs (80 to 96 atoms): 29 to 641 s each on 16 vCPUs (AMD EPYC).", "r²SCAN+rVV10 single point on a slab in our DFT code, with a search for lower electronic states, 2 runs (80 to 96 atoms): 193 to 801 s each on 16 vCPUs (AMD EPYC, Intel Xeon).", "optB88-vdW single point on a slab in our DFT code, with a search for lower electronic states, 2 runs (80 to 96 atoms): 49 to 79 s each on 16 vCPUs (AMD EPYC).", "RPBE single point on a slab in our DFT code, with a search for lower electronic states, 2 runs (80 to 96 atoms): 56 to 81 s each on 16 vCPUs (AMD EPYC).", "searches for saddles and their ends with a learned potential, and not DFT (96 atoms): 22 s on one shared H100.", "rev-vdW-DF2 force constants of an adsorbate by finite differences in our DFT code, 3 runs (96 atoms): 827 to 1,648 s each on 16 vCPUs (AMD EPYC, Intel Xeon)."]}